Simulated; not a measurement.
{"formula": "Ce3UO8", "space_group": "R-3m", "property": "orbital make-up of the electronic states", "method": {"name": "r²SCAN+U (U = 1 eV on Ce and 1 eV on uranium), with Löwdin's projections of the states", "program": "dft", "known_error": "We haven't tested it with a U on an f shell, and without a U another choice of orbitals often changes a share by 10 to 60% of itself, and typically moves a centre by 0.1 eV, or by 0.3 for an early metal's d and 0.7 for a metal's p."}, "notes": ["The DFT code projects the states on free atoms' orbitals, made orthogonal by Löwdin's method, and our own script averages over energy, so counts and shares are approximate.", "A shell's centre is the mean energy of the middle 80% of its filled states, over all its element's atoms, and its marks are the means around their 10% and 90% points. Its count includes its share of the bonds, so a formally empty shell has one too.", "What a shell has below the lowest energy that is counted, as in the 2s bands of N, O and F, is left out, so its count can be short.", "Energies are from the Fermi level, and states are counted down to −12 eV. A shell may have gaps between its marks, so its centre is a mean and needn't be a level. Weight in a distant band can pull a mark far out, and the centre too.", "The U lowers the filled states of the shell that it acts on and raises the empty ones, so these figures depend on its size.", "In reality the 5f states of U are much changed by spin–orbit coupling and by correlation, which are left out, so their figures are only a rough guide.", "Densities of states are of both spins, and are converged to about 5%, except beside narrow peaks and in dips. Those at the Fermi level are averaged over about 0.1 eV, so beside a steep edge they take in its tail.", "Most metals' empty p shells aren't projected on, so their neighbours' counts and shares take in part of that weight.", "The d shells of Ce and U are wide enough to take in part of the neighbours' states, so their weight in the filled states and at the Fermi level can be too high.", "These states are calculated without spin–orbit coupling, which would split Ce 4f.", "The remaining notes are on the crystal's structure and ground state.", "The ground state's moments on uranium are the spins alone, without the orbital moments that spin–orbit coupling brings. The real moments on uranium, and their order, may be quite different, or they may vanish.", "r²SCAN+U can choose the wrong magnetic order, or give one to a crystal that really has none."], "caution": "The crystal's structure or ground state is in some doubt; see the notes after the results.", "values": {"filled_shells": {"Ce 5d": {"electrons_per_atom": 1.3, "centre_eV": -4.67, "lower_mark_eV": -5.7, "upper_mark_eV": -3.2}, "Ce 4f": {"electrons_per_atom": 0.9, "centre_eV": -2.13, "lower_mark_eV": -4.1, "upper_mark_eV": -0.1}, "U 6d": {"electrons_per_atom": 1.5, "centre_eV": -5.47, "lower_mark_eV": -6.4, "upper_mark_eV": -3.7}, "U 5f": {"electrons_per_atom": 2.5, "centre_eV": -2.89, "lower_mark_eV": -4.9, "upper_mark_eV": -0.9}, "O 2p": {"electrons_per_atom": 4.7, "centre_eV": -3.94, "lower_mark_eV": -5.6, "upper_mark_eV": -2.6}}, "states_at_the_fermi_level_per_eV_per_atom": 0.44, "mean_states_per_eV_per_atom_in_ranges_from_the_fermi_level": {"−1.5 to 0 eV": 0.11, "−0.3 to 0 eV": 0.28, "0 to 0.3 eV": 0.51, "0 to 1.5 eV": 1.66}, "shares_at_the_fermi_level_percent": {"Ce 4f": 94, "O 2p": 2, "U 5f": 2, "Ce 5d": 1}, "states_at_the_fermi_level_per_eV_per_atom_of_its_element": {"Ce 5d": 0.015, "Ce 4f": 1.66, "U 6d": 0.008, "U 5f": 0.097, "O 2p": 0.015}}, "structure": {"cell": {"a": 3.891, "c": 37.265}, "sites": [["Ce", "3a", 0, 0, 0], ["Ce", "6c", 0, 0, 0.2502], ["U", "3b", 0, 0, 0.5], ["O", "6c", 0, 0, 0.0635], ["O", "6c", 0, 0, 0.1833], ["O", "6c", 0, 0, 0.3128], ["O", "6c", 0, 0, 0.4429]], "relaxed_in": "r²SCAN+U (U = 1 eV on Ce and 1 eV on uranium)", "starting_structure": "a calculated one from the Alexandria database"}, "ground_state": {"method": "r²SCAN+U", "program": "dft", "energy_above_hull_meV_per_atom": 3, "magnetic_order": "ferromagnetic", "kind_of_order_is_decided_in_this_method": false}, "notes_on_the_results": {"notes": ["Within 1.5 eV of the Fermi level the density of states, per eV and atom and averaged over about 0.1 eV, is highest (3.73) at the upper end of that range. Unaveraged, it is under 0.002, as in a gap or a very light band, from about −2.28 to −1.33 eV.", "The remaining notes are on the crystal's structure and ground state.", "The magnetic order is undecided, since the lowest states are too close to rank with confidence.", "An order of the f orbitals strains the crystal by up to 0.7%, which is averaged out in the structure that is given.", "The electrons with a U may settle in several states, and this is the lowest that a search found in this cell.", "The crystal comes out as a metal with its U, which suits insulators: a U favours moments, and an order of charges or orbitals that would open a gap can be missed."]}, "run_times": {"this_property": ["r²SCAN+U single point with density of states (12 atoms, 363 k-points, 2,400-point k-mesh for the density of states, spin-polarised): 97 s on 16 vCPUs (Intel Xeon)."]}}